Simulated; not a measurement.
{"formula": "Na2BaFeV2O8", "space_group": "C2/m", "property": "surface energy and band edges", "of": {"face": "(1 1 0)", "termination": "half a plane of BaFe, with 2 O at 0.81 Å beneath it as cut"}, "method": {"name": "r²SCAN+U (U = 2.5 eV on Fe and 1 eV on V) on a slab", "program": "dft"}, "notes": ["The cut leaves half of one plane on each side, and a face that ends in a whole plane can have very different values.", "In the slab, the orbitals that have a U started from the crystal's own filling. The free atoms were slightly shaken. The outer ions' other fillings weren't searched, and one may lie lower.", "The slab is bare and stoichiometric. A learned potential (PET-OMat) chose its cut and starting positions, from which r²SCAN+U relaxed it, with its middle held.", "The remaining notes are on the crystal's structure and ground state.", "In our tests on oxides, the gap in r²SCAN with a U missed measured ones by 0.5 eV on average, and was about as often too wide as too narrow.", "r²SCAN+U can choose the wrong magnetic order, or give one to a crystal that really has none.", "With a U, an order of the d orbitals can distort a crystal far more than it really does."], "caution": "Some of these results are doubtful; see the notes after them.", "structure": {"cell": {"a": 9.767, "b": 5.564, "c": 7.066, "beta": 90.02}, "sites": [["Na", "4i", 0.3366, 0, 0.6624], ["Ba", "2a", 0, 0, 0], ["Fe", "2c", 0, 0, 0.5], ["V", "4i", 0.333, 0, 0.2273], ["O", "4i", 0.1692, 0, 0.3132], ["O", "4i", 0.335, 0, 0.9883], ["O", "8j", 0.085, 0.2517, 0.683]], "relaxed_in": "r²SCAN+U (U = 2.5 eV on Fe and 1 eV on V)", "starting_structure": "a measured one from the Crystallography Open Database", "slab": {"atoms": 84, "thickness_A": 14.5, "surface_cell": {"a": 7.07, "b": 11.24, "gamma": 90.0}}}, "values": {"surface_energy_J_per_m2": null, "ionisation_energy_eV": null, "electron_affinity_eV": null}, "ground_state": {"method": "r²SCAN+U", "program": "dft", "energy_above_hull_meV_per_atom": 0, "magnetic_order": "ferromagnetic", "kind_of_order_is_decided_in_this_method": false}, "notes_on_the_results": {"notes": ["The slab, or the cell that it's set against, may not have kept the crystal's state of spins and orbitals. So its figures are unreliable, and none is given as a value.", "The cut breaks 15.1 Ba–O (2.76 to 3.27 Å), 10.1 Na–O (2.79 to 2.83 Å) and 7.6 Fe–O (2.08 to 2.12 Å) bonds per nm², for the two new faces together.", "The remaining notes are on the crystal's structure and ground state.", "The crystal's structure is within 0.1 Å of space group P-3m1.", "The crystal's relaxation began in space group P-3m1 with 14 atoms in the primitive cell, and didn't keep that symmetry.", "The magnetic order is undecided, since the lowest states are too close to rank with confidence.", "The gap depends on the order: in r²SCAN+U and on the same k-points, another state, with opposed spins and no net moment, has a gap that is 0.07 eV wider."], "on_the_method": {"known_error": "None applies, since it gives no value."}}, "run_times": {"this_property": ["The learned potential PET-OMat, first guess at the structure, which DFT may not use (14 atoms): 10 s on 4 vCPUs (AMD EPYC).", "The learned potential PET-OMat, screening and relaxations of candidate slabs, 3 runs (at most 96 atoms): from 3.6 min (1 face) to 13 min (13 faces) on 16 vCPUs (AMD EPYC), summing to 22 min.", "r²SCAN+U relaxation in a fixed cell, 4 runs (spin-polarised): from 62 s (14 atoms, 72 k-points, 10 steps) to 9.2 min (84 atoms, 6 k-points, cell with vacuum, 9 steps) on 16 vCPUs (AMD EPYC), summing to 15 min.", "r²SCAN+U single point (14 atoms, 72 k-points, spin-polarised): 28 s on 4 vCPUs (AMD EPYC).", "r²SCAN+U single point, 3 runs (spin-polarised): from 22 s (28 atoms, 30 k-points) to 80 s (56 atoms, 8 k-points, cell with vacuum) on 16 vCPUs (AMD EPYC), summing to 2.8 min.", "r²SCAN+U relaxation in a fixed cell, with its SCF unconverged (84 atoms, 6 k-points, spin-polarised, cell with vacuum): 23 min on 16 vCPUs (AMD EPYC).", "r²SCAN+U relaxation in a fixed cell, unfinished (84 atoms, 6 k-points, spin-polarised, cell with vacuum): 6.3 h on 32 vCPUs (AMD EPYC).", "r²SCAN+U single point with band energies (14 atoms, 36 k-points, bands at 1 k-point, spin-polarised): 13 s on 4 vCPUs (AMD EPYC).", "HSE06 single point with band energies (14 atoms, 36 k-points, bands at 2 k-points, spin-polarised): 34 s on 16 vCPUs (AMD EPYC).", "Together these used 217 vCPU-hours.", "These runs were for 3 cuts of its faces together."]}}